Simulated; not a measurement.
{"formula": "Mg9Fe3Al8Si12O48", "space_group": "P1", "property": "electric field gradients and quadrupole couplings", "method": {"name": "r²SCAN+U (U = 2.5 eV on Fe)", "program": "dft", "known_error": "In our tests on 74 crystals, none a known magnet or with a U, 83 quadrupole couplings lay typically 10% from the measured ones, but small ones can be far off, and in four salts with nearly degenerate d orbitals Fe's Mössbauer splittings were mostly 1.6 to 3 times too large."}, "notes": ["The gradients are for atoms at rest. Vzz is the tensor's principal value of largest size. A coupling is the size of eQVzz/h, for the isotope's tabulated quadrupole moment Q (Stone, IAEA, INDC(NDS)-0833, 2021). A site's number counts its element's sites in the structure's order.", "The gradients are those of the magnetic state, whose order, uneven filling of the orbitals or slight distortion can give a site a gradient or an asymmetry that the structure's symmetry forbids. Where it makes a site's atoms differ, the largest is given. An NQR line leaves out the hyperfine field of that order, which would split it.", "The remaining notes are on the crystal's structure and ground state.", "In our tests on oxides, the gap in r²SCAN with a U missed measured ones by 0.5 eV on average, and was about as often too wide as too narrow.", "r²SCAN+U can choose the wrong magnetic order, or give one to a crystal that really has none.", "With a U, an order of the d orbitals can distort a crystal far more than it really does."], "caution": "Some of these results are doubtful; see the notes after them.", "structure": {"cell": {"a": 9.932, "b": 9.934, "c": 9.935, "alpha": 109.48, "beta": 109.35, "gamma": 109.57}, "sites": [["Mg", "1a", 0, 0, 0], ["Mg", "1a", 0.0002, 0.3753, 0.1252], ["Mg", "1a", 0.2491, 0.1229, 0.6211], ["Mg", "1a", 0.3752, 0.3754, 0.2494], ["Mg", "1a", 0.4994, 0.8735, 0.1225], ["Mg", "1a", 0.75, 0.5, 0.2496], ["Mg", "1a", 0.7505, 0.6253, 0.625], ["Mg", "1a", 0.8751, 0.1253, 0.5003], ["Mg", "1a", 0.875, 0.6257, 0.9999], ["Fe", "1a", 0.2492, 0.4979, 0.7485], ["Fe", "1a", 0.3751, 0.8765, 0.7483], ["Fe", "1a", 0.5018, 0.0009, 0.499], ["Al", "1a", 0.1243, 0.2496, 0.3739], ["Al", "1a", 0.1243, 0.7502, 0.3739], ["Al", "1a", 0.1254, 0.7508, 0.8749], ["Al", "1a", 0.1256, 0.2502, 0.8754], ["Al", "1a", 0.625, 0.2506, 0.3749], ["Al", "1a", 0.6253, 0.7502, 0.8755], ["Al", "1a", 0.6256, 0.2508, 0.8756], ["Al", "1a", 0.6259, 0.7502, 0.3752], ["Si", "1a", 0.0005, 0.8761, 0.6255], ["Si", "1a", 0.2479, 0.9998, 0.2487], ["Si", "1a", 0.2499, 0.6251, 0.1247], ["Si", "1a", 0.3753, 0.1262, 0.0019], ["Si", "1a", 0.3751, 0.623, 0.4987], ["Si", "1a", 0.5006, 0.3755, 0.6255], ["Si", "1a", 0.5023, 0.5015, 0.002], ["Si", "1a", 0.7499, 0.1257, 0.1252], ["Si", "1a", 0.7514, 0.0002, 0.7518], ["Si", "1a", 0.8754, 0.3757, 0.7501], ["Si", "1a", 0.875, 0.8756, 0.2501], ["Si", "1a", 0.999, 0.5013, 0.4986], ["O", "1a", 0.0041, 0.5467, 0.356], ["O", "1a", 0.0061, 0.8353, 0.7731], ["O", "1a", 0.0214, 0.0647, 0.3922], ["O", "1a", 0.021, 0.3317, 0.7547], ["O", "1a", 0.0405, 0.3541, 0.4934], ["O", "1a", 0.0431, 0.065, 0.6721], ["O", "1a", 0.1062, 0.852, 0.0605], ["O", "1a", 0.108, 0.6306, 0.1714], ["O", "1a", 0.1406, 0.6501, 0.6864], ["O", "1a", 0.1412, 0.8711, 0.5763], ["O", "1a", 0.2067, 0.1466, 0.2527], ["O", "1a", 0.2081, 0.4365, 0.0784], ["O", "1a", 0.2284, 0.1679, 0.9962], ["O", "1a", 0.2278, 0.435, 0.3563], ["O", "1a", 0.2415, 0.9544, 0.3911], ["O", "1a", 0.2443, 0.6667, 0.9775], ["O", "1a", 0.3105, 0.3304, 0.576], ["O", "1a", 0.3136, 0.3546, 0.8604], ["O", "1a", 0.3272, 0.7641, 0.4927], ["O", "1a", 0.3297, 0.9385, 0.9633], ["O", "1a", 0.4223, 0.1318, 0.8602], ["O", "1a", 0.4217, 0.6623, 0.6866], ["O", "1a", 0.4371, 0.0477, 0.2915], ["O", "1a", 0.4395, 0.7662, 0.2701], ["O", "1a", 0.5055, 0.2338, 0.6728], ["O", "1a", 0.5092, 0.6508, 0.9638], ["O", "1a", 0.5222, 0.2688, 0.19], ["O", "1a", 0.5224, 0.6292, 0.4574], ["O", "1a", 0.5426, 0.3712, 0.479], ["O", "1a", 0.5434, 0.5467, 0.1901], ["O", "1a", 0.6087, 0.9366, 0.9783], ["O", "1a", 0.6105, 0.0479, 0.7585], ["O", "1a", 0.6427, 0.5638, 0.7733], ["O", "1a", 0.6437, 0.4545, 0.996], ["O", "1a", 0.7071, 0.1296, 0.2713], ["O", "1a", 0.71, 0.9535, 0.5632], ["O", "1a", 0.7291, 0.8716, 0.2934], ["O", "1a", 0.7296, 0.2344, 0.5608], ["O", "1a", 0.7453, 0.2682, 0.0792], ["O", "1a", 0.7454, 0.852, 0.7916], ["O", "1a", 0.8105, 0.4544, 0.4572], ["O", "1a", 0.812, 0.7336, 0.4792], ["O", "1a", 0.8291, 0.3709, 0.8924], ["O", "1a", 0.8295, 0.8348, 0.0618], ["O", "1a", 0.9205, 0.7327, 0.254], ["O", "1a", 0.9216, 0.5641, 0.7908], ["O", "1a", 0.9385, 0.1676, 0.1715], ["O", "1a", 0.9398, 0.147, 0.8936]], "relaxed_in": "r²SCAN+U (U = 2.5 eV on Fe)", "starting_structure": "a calculated one from the Materials Project"}, "values": {"sites": {"Mg1": {"Vzz_1e21_V_per_m2": -1.12, "asymmetry": 0.49, "isotope": "25Mg", "quadrupole_coupling_size_MHz": 5.38, "highest_NQR_line_MHz": 1.55}, "Mg2": {"Vzz_1e21_V_per_m2": -1.12, "asymmetry": 0.49, "isotope": "25Mg", "quadrupole_coupling_size_MHz": 5.38, "highest_NQR_line_MHz": 1.55}, "Mg3": {"Vzz_1e21_V_per_m2": -1.21, "asymmetry": 0.49, "isotope": "25Mg", "quadrupole_coupling_size_MHz": 5.8, "highest_NQR_line_MHz": 1.67}, "Mg4": {"Vzz_1e21_V_per_m2": -1.17, "asymmetry": 0.56, "isotope": "25Mg", "quadrupole_coupling_size_MHz": 5.63, "highest_NQR_line_MHz": 1.6}, "Mg5": {"Vzz_1e21_V_per_m2": -1.11, "asymmetry": 0.42, "isotope": "25Mg", "quadrupole_coupling_size_MHz": 5.36, "highest_NQR_line_MHz": 1.56}, "Mg6": {"Vzz_1e21_V_per_m2": -1.14, "asymmetry": 0.52, "isotope": "25Mg", "quadrupole_coupling_size_MHz": 5.49, "highest_NQR_line_MHz": 1.57}, "Mg7": {"Vzz_1e21_V_per_m2": -1.09, "asymmetry": 0.46, "isotope": "25Mg", "quadrupole_coupling_size_MHz": 5.24, "highest_NQR_line_MHz": 1.51}, "Mg8": {"Vzz_1e21_V_per_m2": -1.22, "asymmetry": 0.49, "isotope": "25Mg", "quadrupole_coupling_size_MHz": 5.86, "highest_NQR_line_MHz": 1.68}, "Mg9": {"Vzz_1e21_V_per_m2": -1.06, "asymmetry": 0.43, "isotope": "25Mg", "quadrupole_coupling_size_MHz": 5.08, "highest_NQR_line_MHz": 1.48}, "Fe1": {"Vzz_1e21_V_per_m2": 18.4, "asymmetry": 0.8}, "Fe2": {"Vzz_1e21_V_per_m2": 18.5, "asymmetry": 0.79}, "Fe3": {"Vzz_1e21_V_per_m2": 18.0, "asymmetry": 0.91}, "Al1": {"Vzz_1e21_V_per_m2": 0.34, "asymmetry": 0.3, "Vzz_axis": "at 38° to its shortest bond (to O)", "isotope": "27Al", "quadrupole_coupling_size_MHz": 1.21, "highest_NQR_line_MHz": 0.356}, "Al2": {"Vzz_1e21_V_per_m2": 0.41, "asymmetry": 0.09, "Vzz_axis": "at 63° to its shortest bond (to O)", "isotope": "27Al", "quadrupole_coupling_size_MHz": 1.46, "highest_NQR_line_MHz": 0.438}, "Al3": {"Vzz_1e21_V_per_m2": 0.35, "asymmetry": 0.04, "Vzz_axis": "at 46° to its shortest bond (to O)", "isotope": "27Al", "quadrupole_coupling_size_MHz": 1.25, "highest_NQR_line_MHz": 0.376}, "Al4": {"Vzz_1e21_V_per_m2": 0.31, "asymmetry": 0.12, "Vzz_axis": "at 42° to its shortest bond (to O)", "isotope": "27Al", "quadrupole_coupling_size_MHz": 1.1, "highest_NQR_line_MHz": 0.33}, "Al5": {"Vzz_1e21_V_per_m2": 0.31, "asymmetry": 0.2, "Vzz_axis": "at 43° to its shortest bond (to O)", "isotope": "27Al", "quadrupole_coupling_size_MHz": 1.09, "highest_NQR_line_MHz": 0.324}, "Al6": {"Vzz_1e21_V_per_m2": 0.38, "asymmetry": 0.03, "Vzz_axis": "at 60° to its shortest bond (to O)", "isotope": "27Al", "quadrupole_coupling_size_MHz": 1.33, "highest_NQR_line_MHz": 0.4}, "Al7": {"Vzz_1e21_V_per_m2": 0.34, "asymmetry": 0.18, "Vzz_axis": "at 50° to its shortest bond (to O)", "isotope": "27Al", "quadrupole_coupling_size_MHz": 1.19, "highest_NQR_line_MHz": 0.354}, "Al8": {"Vzz_1e21_V_per_m2": 0.33, "asymmetry": 0.25, "Vzz_axis": "at 43° to its shortest bond (to O)", "isotope": "27Al", "quadrupole_coupling_size_MHz": 1.17, "highest_NQR_line_MHz": 0.347}, "Si1": {"Vzz_1e21_V_per_m2": -1.96, "asymmetry": 0.13}, "Si2": {"Vzz_1e21_V_per_m2": -1.89, "asymmetry": 0.07}, "Si3": {"Vzz_1e21_V_per_m2": -1.89, "asymmetry": 0.12}, "Si4": {"Vzz_1e21_V_per_m2": -1.82, "asymmetry": 0.05}, "Si5": {"Vzz_1e21_V_per_m2": -1.74, "asymmetry": 0.11}, "Si6": {"Vzz_1e21_V_per_m2": -1.93, "asymmetry": 0.21}, "Si7": {"Vzz_1e21_V_per_m2": -1.86, "asymmetry": 0.02}, "Si8": {"Vzz_1e21_V_per_m2": -1.95, "asymmetry": 0.08}, "Si9": {"Vzz_1e21_V_per_m2": -1.84, "asymmetry": 0.12}, "Si10": {"Vzz_1e21_V_per_m2": -1.94, "asymmetry": 0.2}, "Si11": {"Vzz_1e21_V_per_m2": -2.04, "asymmetry": 0.11}, "Si12": {"Vzz_1e21_V_per_m2": -1.82, "asymmetry": 0.05}, "O1": {"Vzz_1e21_V_per_m2": 5.56, "asymmetry": 0.35, "isotope": "17O", "quadrupole_coupling_size_MHz": 3.44, "highest_NQR_line_MHz": 1.01}, "O2": {"Vzz_1e21_V_per_m2": 5.69, "asymmetry": 0.35, "isotope": "17O", "quadrupole_coupling_size_MHz": 3.52, "highest_NQR_line_MHz": 1.03}, "O3": {"Vzz_1e21_V_per_m2": 5.64, "asymmetry": 0.37, "isotope": "17O", "quadrupole_coupling_size_MHz": 3.49, "highest_NQR_line_MHz": 1.02}, "O4": {"Vzz_1e21_V_per_m2": 5.53, "asymmetry": 0.41, "isotope": "17O", "quadrupole_coupling_size_MHz": 3.42, "highest_NQR_line_MHz": 0.997}, "O5": {"Vzz_1e21_V_per_m2": 5.23, "asymmetry": 0.17, "isotope": "17O", "quadrupole_coupling_size_MHz": 3.24, "highest_NQR_line_MHz": 0.966}, "O6": {"Vzz_1e21_V_per_m2": 5.59, "asymmetry": 0.35, "isotope": "17O", "quadrupole_coupling_size_MHz": 3.46, "highest_NQR_line_MHz": 1.01}, "O7": {"Vzz_1e21_V_per_m2": 5.66, "asymmetry": 0.35, "isotope": "17O", "quadrupole_coupling_size_MHz": 3.51, "highest_NQR_line_MHz": 1.03}, "O8": {"Vzz_1e21_V_per_m2": 5.64, "asymmetry": 0.35, "isotope": "17O", "quadrupole_coupling_size_MHz": 3.49, "highest_NQR_line_MHz": 1.02}, "O9": {"Vzz_1e21_V_per_m2": 5.27, "asymmetry": 0.28, "isotope": "17O", "quadrupole_coupling_size_MHz": 3.26, "highest_NQR_line_MHz": 0.964}, "O10": {"Vzz_1e21_V_per_m2": 5.55, "asymmetry": 0.41, "isotope": "17O", "quadrupole_coupling_size_MHz": 3.44, "highest_NQR_line_MHz": 1.0}, "O11": {"Vzz_1e21_V_per_m2": 5.53, "asymmetry": 0.34, "isotope": "17O", "quadrupole_coupling_size_MHz": 3.42, "highest_NQR_line_MHz": 1.0}, "O12": {"Vzz_1e21_V_per_m2": 5.59, "asymmetry": 0.34, "isotope": "17O", "quadrupole_coupling_size_MHz": 3.46, "highest_NQR_line_MHz": 1.01}, "O13": {"Vzz_1e21_V_per_m2": 5.6, "asymmetry": 0.33, "isotope": "17O", "quadrupole_coupling_size_MHz": 3.47, "highest_NQR_line_MHz": 1.02}, "O14": {"Vzz_1e21_V_per_m2": 5.49, "asymmetry": 0.35, "isotope": "17O", "quadrupole_coupling_size_MHz": 3.4, "highest_NQR_line_MHz": 0.995}, "O15": {"Vzz_1e21_V_per_m2": 5.33, "asymmetry": 0.24, "isotope": "17O", "quadrupole_coupling_size_MHz": 3.3, "highest_NQR_line_MHz": 0.978}, "O16": {"Vzz_1e21_V_per_m2": 5.55, "asymmetry": 0.42, "isotope": "17O", "quadrupole_coupling_size_MHz": 3.43, "highest_NQR_line_MHz": 0.997}, "O17": {"Vzz_1e21_V_per_m2": 5.58, "asymmetry": 0.39, "isotope": "17O", "quadrupole_coupling_size_MHz": 3.45, "highest_NQR_line_MHz": 1.01}, "O18": {"Vzz_1e21_V_per_m2": 5.2, "asymmetry": 0.2, "isotope": "17O", "quadrupole_coupling_size_MHz": 3.22, "highest_NQR_line_MHz": 0.958}, "O19": {"Vzz_1e21_V_per_m2": 5.11, "asymmetry": 0.17, "isotope": "17O", "quadrupole_coupling_size_MHz": 3.16, "highest_NQR_line_MHz": 0.943}, "O20": {"Vzz_1e21_V_per_m2": 5.37, "asymmetry": 0.24, "isotope": "17O", "quadrupole_coupling_size_MHz": 3.32, "highest_NQR_line_MHz": 0.985}, "O21": {"Vzz_1e21_V_per_m2": 5.18, "asymmetry": 0.2, "isotope": "17O", "quadrupole_coupling_size_MHz": 3.21, "highest_NQR_line_MHz": 0.955}, "O22": {"Vzz_1e21_V_per_m2": 5.28, "asymmetry": 0.27, "isotope": "17O", "quadrupole_coupling_size_MHz": 3.27, "highest_NQR_line_MHz": 0.967}, "O23": {"Vzz_1e21_V_per_m2": 5.25, "asymmetry": 0.2, "isotope": "17O", "quadrupole_coupling_size_MHz": 3.25, "highest_NQR_line_MHz": 0.967}, "O24": {"Vzz_1e21_V_per_m2": 5.53, "asymmetry": 0.39, "isotope": "17O", "quadrupole_coupling_size_MHz": 3.42, "highest_NQR_line_MHz": 0.999}, "O25": {"Vzz_1e21_V_per_m2": 5.48, "asymmetry": 0.43, "isotope": "17O", "quadrupole_coupling_size_MHz": 3.39, "highest_NQR_line_MHz": 0.985}, "O26": {"Vzz_1e21_V_per_m2": 5.38, "asymmetry": 0.24, "isotope": "17O", "quadrupole_coupling_size_MHz": 3.33, "highest_NQR_line_MHz": 0.988}, "O27": {"Vzz_1e21_V_per_m2": 5.55, "asymmetry": 0.33, "isotope": "17O", "quadrupole_coupling_size_MHz": 3.44, "highest_NQR_line_MHz": 1.01}, "O28": {"Vzz_1e21_V_per_m2": 5.54, "asymmetry": 0.35, "isotope": "17O", "quadrupole_coupling_size_MHz": 3.43, "highest_NQR_line_MHz": 1.0}, "O29": {"Vzz_1e21_V_per_m2": 5.58, "asymmetry": 0.35, "isotope": "17O", "quadrupole_coupling_size_MHz": 3.45, "highest_NQR_line_MHz": 1.01}, "O30": {"Vzz_1e21_V_per_m2": 5.54, "asymmetry": 0.34, "isotope": "17O", "quadrupole_coupling_size_MHz": 3.43, "highest_NQR_line_MHz": 1.01}, "O31": {"Vzz_1e21_V_per_m2": 5.58, "asymmetry": 0.42, "isotope": "17O", "quadrupole_coupling_size_MHz": 3.45, "highest_NQR_line_MHz": 1.0}, "O32": {"Vzz_1e21_V_per_m2": 5.24, "asymmetry": 0.27, "isotope": "17O", "quadrupole_coupling_size_MHz": 3.24, "highest_NQR_line_MHz": 0.959}, "O33": {"Vzz_1e21_V_per_m2": 5.66, "asymmetry": 0.36, "isotope": "17O", "quadrupole_coupling_size_MHz": 3.51, "highest_NQR_line_MHz": 1.03}, "O34": {"Vzz_1e21_V_per_m2": 5.65, "asymmetry": 0.34, "isotope": "17O", "quadrupole_coupling_size_MHz": 3.5, "highest_NQR_line_MHz": 1.03}, "O35": {"Vzz_1e21_V_per_m2": 5.61, "asymmetry": 0.34, "isotope": "17O", "quadrupole_coupling_size_MHz": 3.47, "highest_NQR_line_MHz": 1.02}, "O36": {"Vzz_1e21_V_per_m2": 5.22, "asymmetry": 0.16, "isotope": "17O", "quadrupole_coupling_size_MHz": 3.23, "highest_NQR_line_MHz": 0.964}, "O37": {"Vzz_1e21_V_per_m2": 5.65, "asymmetry": 0.37, "isotope": "17O", "quadrupole_coupling_size_MHz": 3.5, "highest_NQR_line_MHz": 1.02}, "O38": {"Vzz_1e21_V_per_m2": 5.53, "asymmetry": 0.4, "isotope": "17O", "quadrupole_coupling_size_MHz": 3.42, "highest_NQR_line_MHz": 0.996}, "O39": {"Vzz_1e21_V_per_m2": 5.67, "asymmetry": 0.34, "isotope": "17O", "quadrupole_coupling_size_MHz": 3.51, "highest_NQR_line_MHz": 1.03}, "O40": {"Vzz_1e21_V_per_m2": 5.57, "asymmetry": 0.36, "isotope": "17O", "quadrupole_coupling_size_MHz": 3.45, "highest_NQR_line_MHz": 1.01}, "O41": {"Vzz_1e21_V_per_m2": 5.56, "asymmetry": 0.35, "isotope": "17O", "quadrupole_coupling_size_MHz": 3.44, "highest_NQR_line_MHz": 1.01}, "O42": {"Vzz_1e21_V_per_m2": 5.63, "asymmetry": 0.34, "isotope": "17O", "quadrupole_coupling_size_MHz": 3.48, "highest_NQR_line_MHz": 1.02}, "O43": {"Vzz_1e21_V_per_m2": 5.63, "asymmetry": 0.36, "isotope": "17O", "quadrupole_coupling_size_MHz": 3.49, "highest_NQR_line_MHz": 1.02}, "O44": {"Vzz_1e21_V_per_m2": 5.72, "asymmetry": 0.35, "isotope": "17O", "quadrupole_coupling_size_MHz": 3.54, "highest_NQR_line_MHz": 1.04}, "O45": {"Vzz_1e21_V_per_m2": 5.7, "asymmetry": 0.34, "isotope": "17O", "quadrupole_coupling_size_MHz": 3.53, "highest_NQR_line_MHz": 1.04}, "O46": {"Vzz_1e21_V_per_m2": 5.64, "asymmetry": 0.37, "isotope": "17O", "quadrupole_coupling_size_MHz": 3.49, "highest_NQR_line_MHz": 1.02}, "O47": {"Vzz_1e21_V_per_m2": 5.62, "asymmetry": 0.34, "isotope": "17O", "quadrupole_coupling_size_MHz": 3.48, "highest_NQR_line_MHz": 1.02}, "O48": {"Vzz_1e21_V_per_m2": 5.56, "asymmetry": 0.34, "isotope": "17O", "quadrupole_coupling_size_MHz": 3.44, "highest_NQR_line_MHz": 1.01}}}, "ground_state": {"method": "r²SCAN+U", "program": "dft", "energy_above_hull_meV_per_atom": 16, "magnetic_order": "ferrimagnetic", "kind_of_order_is_decided_in_this_method": false}, "notes_on_the_results": {"notes": ["By Löwdin's projections, Al2's p orbital along the axis of Vzz holds 0.46 electrons, and the two across it 0.44 each on average; Al3's p orbital along the axis of Vzz holds 0.46 electrons, and the two across it 0.44 each on average; Al6's p orbital along the axis of Vzz holds 0.46 electrons, and the two across it 0.44 each on average. These counts move charge from anions to cations, so they compare only between sites with like neighbours, and to about 0.03 electron. In our tests an imbalance of under 0.2 electron followed the gradient poorly.", "Where the asymmetry is near 1, Vzz's sign and axis say little.", "The remaining notes are on the crystal's structure and ground state.", "The crystal's structure is within 0.1 Å of space group C2.", "The crystal's relaxation began in space group C2 with 80 atoms in the primitive cell, and didn't keep that symmetry.", "The magnetic order is undecided, since the lowest states are too close to rank with confidence.", "The electrons with a U may settle in several states, and this is the lowest that a search found in this cell."]}, "run_times": {"this_property": ["r²SCAN+U single point with electric field gradients (80 atoms, 4×4×4 k-mesh, spin-polarised): 7.5 min on 16 vCPUs (AMD EPYC).", "r²SCAN+U single point (80 atoms, 4×4×4 k-mesh, spin-polarised): 18 min on 16 vCPUs (Intel Xeon).", "Together these used 6.8 vCPU-hours."]}}